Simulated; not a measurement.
{"formula": "Sr2Au4ZnAl3", "space_group": "P-4m2", "property": "Bader charges", "method": {"name": "r²SCAN, with Bader's analysis of the density", "program": "our DFT code", "known_error": "In our tests on over 100 crystals, our DFT code's and VASP's mean charges of an element differed by 0.01 e in the median, and by about 0.3 e at most, in perchlorates, where our DFT code's match a calculation with all the electrons."}, "notes": ["Sites are numbered by element in the order of the structure's list, and are given only where an element's atoms differ by 0.05 e or more.", "A Bader charge is not an oxidation state: in a salt it's usually smaller, and in an alloy it also counts how the atoms share the space.", "Our own script averages the atoms' charges, and gives any maximum of the density on a bond between two like atoms of a non-metal or metalloid to those atoms.", "Electrons between the atoms, as in an electride, count as an atom's unless the density has a maximum there.", "The values leave out spin–orbit coupling."], "structure": {"cell": {"a": 4.542, "c": 10.319}, "sites": [["Sr", "2g", 0, 0.5, 0.251], ["Au", "1a", 0, 0, 0], ["Au", "1b", 0.5, 0.5, 0], ["Au", "2g", 0, 0.5, 0.6288], ["Zn", "1c", 0.5, 0.5, 0.5], ["Al", "1d", 0, 0, 0.5], ["Al", "2g", 0, 0.5, 0.8767]], "relaxed_in": "r²SCAN", "starting_structure": "a calculated one from the Alexandria database"}, "values": {"mean_charges_e": {"Sr": 1.43, "Au": -1.94, "Zn": 0.27, "Al": 1.54}, "charges_of_unlike_sites_e": {"Au1": -1.75, "Au2": -1.77, "Au3": -2.12, "Al1": 1.41, "Al2": 1.61}, "mean_basin_volumes_Å3": {"Sr": 18.8, "Au": 32.3, "Zn": 15.9, "Al": 10.1}}, "ground_state": {"method": "r²SCAN", "program": "our DFT code", "energy_above_hull_meV_per_atom": 12, "magnetic_order": "none"}, "run_times": {"this_property": ["Our DFT code, r²SCAN single point with Bader charges (10 atoms, 432 k-points): 44 s on 4 vCPUs (AMD EPYC)."]}}